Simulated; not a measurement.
{"formula": "La2AgSn3", "space_group": "Fmmm", "property": "electric field gradients and quadrupole couplings", "method": {"name": "r²SCAN", "program": "dft", "known_error": "In our tests on 74 crystals, 83 quadrupole couplings of various elements lay typically 10% from the measured ones, and within 25% four times in five, though small ones can be far off."}, "notes": ["The gradients are for atoms at rest. Vzz is the tensor's principal value of largest size. A coupling is the size of eQVzz/h, for the isotope's tabulated quadrupole moment Q (Stone, IAEA, INDC(NDS)-0833, 2021). A site's number counts its element's sites in the structure's order.", "Spin–orbit coupling is left out, which can move the gradients at and beside Sn. In our tests it moved some heavy elements' by next to nothing, and Bi's in Bi₂Se₃ by over half."], "caution": "Some of these results are doubtful; see the notes after them.", "structure": {"cell": {"a": 9.489, "b": 8.828, "c": 16.34}, "sites": [["La", "8f", 0.25, 0.25, 0.25], ["La", "8h", 0, 0.2421, 0], ["Ag", "8i", 0, 0, 0.3326], ["Sn", "8i", 0, 0, 0.1698], ["Sn", "16n", 0.2604, 0, 0.0855]], "relaxed_in": "r²SCAN", "starting_structure": "a guess, made by putting other elements into a known structure and scaling its cell"}, "values": {"sites": {"La1": {"Vzz_1e21_V_per_m2": -0.6, "asymmetry": 0.19, "Vzz_axis": "along a", "isotope": "139La", "quadrupole_coupling_size_MHz": 3.0, "highest_NQR_line_MHz": 0.64}, "La2": {"Vzz_1e21_V_per_m2": -1.69, "asymmetry": 0.15, "Vzz_axis": "along c", "isotope": "139La", "quadrupole_coupling_size_MHz": 8.41, "highest_NQR_line_MHz": 1.8}, "Ag": {"Vzz_1e21_V_per_m2": 4.04, "asymmetry": 0.13}, "Sn1": {"Vzz_1e21_V_per_m2": 15.1, "asymmetry": 0.97}, "Sn2": {"Vzz_1e21_V_per_m2": 12.1, "asymmetry": 0.99}}}, "ground_state": {"method": "r²SCAN", "program": "dft", "energy_above_hull_meV_per_atom": 57, "magnetic_order": "none"}, "notes_on_the_results": {"notes": ["At La1, a coarser mesh of k-points changes the gradient by 8%.", "At Ag, Sn1 and Sn2, a coarser mesh of k-points may change the gradient by up to a quarter, or by 0.04 × 10²¹ V/m² where it is small.", "Where the asymmetry is near 1, Vzz's sign and axis say little."]}, "run_times": {"this_property": ["r²SCAN single point with electric field gradients, 2 runs (12 atoms): 13 s (256 k-points) and 21 s (576 k-points) on 16 vCPUs (AMD EPYC)."]}}